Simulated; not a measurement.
{"formula": "CsOH·2H2O", "space_group": "Pca2_1", "property": "point defect", "of": {"defect": "Sr on Cs's site", "site": ["Cs", "4a", 0.154, 0.4028, 0.3882]}, "method": {"name": "HSE06 supercell at one k-point, with the atoms held where r²SCAN left them after a search in PBEsol, and corrected for its size", "program": "VASP 6.6.1, with our DFT code for the band gap and the permittivities, and pydefect 0.10.1 for the correction"}, "notes": ["Charges from +1 to −1 were calculated, in a supercell of 144 atoms whose images lie 11.3 Å apart. There, at one mean-value k-point, away from Γ, VASP relaxed twelve defect structures with PBEsol, and then, with r²SCAN, the best at each charge that the defect held. A relaxation stops, often at its first step in the second functional, once it is predicted to gain under 4 meV more in the first or 8 meV in the second, and that gain is counted. One that runs out of steps may have up to 50 meV left. The size correction (after Kumagai and Oba) uses a static permittivity of 6.6 to 10.0 by axis. Of two sites it is on the one that is lowest at a charge of +1, by 0.07 eV in PBEsol. Its other charges were started only there, and on another site its levels may differ.", "Only the nearest neighbours are listed, so longer bonds may be left out.", "The remaining notes are on the crystal's structure and ground state.", "The gap in r²SCAN is typically 20 to 30% too narrow, by our tests."], "caution": "Some of these results are doubtful; see the notes after them.", "values": {"host_band_gap_eV": 6.43, "stable_charges": [1, 0, -1], "transition_levels": [{"charges": "+1/0", "above_valence_band_eV": 6.02, "below_conduction_band_eV": 0.41}, {"charges": "0/-1", "above_valence_band_eV": 6.17, "below_conduction_band_eV": 0.26}]}, "structure": {"cell": {"a": 13.205, "b": 6.745, "c": 9.038}, "sites": [["Cs", "4a", 0.0797, 0.0623, 0], ["Cs", "4a", 0.154, 0.4028, 0.3882], ["O", "4a", 0.0093, 0.3114, 0.6728], ["O", "4a", 0.0597, 0.6843, 0.7395], ["O", "4a", 0.1255, 0.5251, 0.0047], ["O", "4a", 0.1448, 0.8955, 0.3614], ["O", "4a", 0.197, 0.1921, 0.6934], ["O", "4a", 0.2287, 0.8069, 0.6252], ["H", "4a", 0.0341, 0.7507, 0.2454], ["H", "4a", 0.0439, 0.5447, 0.7108], ["H", "4a", 0.0719, 0.5864, 0.0708], ["H", "4a", 0.108, 0.5795, 0.9071], ["H", "4a", 0.1267, 0.7213, 0.692], ["H", "4a", 0.1232, 0.2265, 0.686], ["H", "4a", 0.1777, 0.8663, 0.4588], ["H", "4a", 0.1962, 0.8669, 0.2844], ["H", "4a", 0.2051, 0.0529, 0.6644], ["H", "4a", 0.2246, 0.707, 0.0889]], "relaxed_in": "r²SCAN", "starting_structure": "a measured one from the Crystallography Open Database"}, "ground_state": {"method": "r²SCAN", "program": "our DFT code", "energy_above_hull_meV_per_atom": 0, "magnetic_order": "none"}, "notes_on_the_results": {"notes": ["VASP then ran HSE06 on three of the defect's structures and on the perfect cell, with the atoms held. Those are the states that were stable in r²SCAN or might become so, and the hybrid hasn't tested any other charge. The valence-band top is the perfect cell's highest level, moved by r²SCAN's step from its k-point to the true top, and the gap of 6.4 eV is HSE06's by our DFT code.", "As the Fermi level rises through the gap, the defect's charge goes from +1 to 0, then −1. (+1/0) lies 6.02 eV above the valence-band top and 0.41 eV below the conduction-band bottom. (0/−1) lies 6.17 eV above the valence-band top and 0.26 eV below the conduction-band bottom.", "Counting from the valence-band top, the study from r²SCAN's energies, in the same gap, has (+1/0) at 5.92 eV; (0/−1) at 6.14 eV.", "At a charge of +1, it has 6 O at 2.44 to 3.73 Å and 8 H at 2.83 to 3.70 Å, where Cs had 15 H at 2.97 to 3.62 Å and 10 O at 3.00 to 3.60 Å (of which 4 O are now 3.39 to 4.04 Å away and 7 H are now 3.48 to 3.87 Å away), and lies 0.6 Å off the site, and one O atom has moved 1.1 Å towards the defect's site. At a charge of 0, with one unpaired electron and 67% of the atoms' spin on one Sr and two O, it has 4 O at 2.48 to 2.60 Å and 7 H at 2.82 to 3.35 Å, where Cs had 15 H at 2.97 to 3.62 Å and 10 O at 3.00 to 3.60 Å (of which 6 O are now 3.55 to 4.20 Å away and 9 H are now 3.45 to 3.99 Å away), and lies 0.7 Å off the site, and one H atom has moved 1.1 Å off its site. At a charge of −1, it has 4 O at 2.50 to 2.74 Å and 7 H at 2.89 to 3.64 Å, where Cs had 15 H at 2.97 to 3.62 Å and 10 O at 3.00 to 3.60 Å (of which 6 O are now 3.75 to 4.25 Å away and 8 H are now 3.45 to 4.08 Å away), and lies 0.7 Å off the site, and 2 H atoms have moved 0.8 to 0.9 Å off their sites.", "The charge 0 is stable by only 0.08 eV, which is within this method's error, so it may not be stable at all. HSE06 often makes so wide a gap too narrow, by a few tenths of an eV or, in the widest, by over 2 eV, so levels may lie further from one edge or both than is given, and one just inside the true gap may be missed."], "on_the_method": {"known_error": "Twenty donors' levels were 0.13 eV from measured ones on average, but the eight deeper than 0.1 eV were 0.3 off and the worst 1.2."}}, "run_times": {"this_property": ["Our DFT code, r²SCAN single point (72 atoms, 12 k-points): 23 s on 16 vCPUs (Intel Xeon).", "Our DFT code, HSE06 single point (72 atoms, 8 k-points): 76 s on 32 vCPUs (AMD EPYC).", "Our DFT code, r²SCAN single point with band energies (72 atoms, 32 k-points, bands at 4 k-points): 21 s on 16 vCPUs (Intel Xeon).", "Our DFT code, r²SCAN DFPT Γ-point phonons, permittivity and Born charges with their ground state (72 atoms, 12 k-points, further k-points of its own for the field's response): 4.8 min on 16 vCPUs (Intel Xeon).", "pydefect, finite-size charge corrections, 16 runs: 2 to 4 s each on 4 vCPUs (AMD EPYC), summing to 43 s.", "Its runs, timed or not, include those on the perfect crystal, and the semilocal search for the defect's structures."]}}